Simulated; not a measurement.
{"formula": "Zr3AlC2", "space_group": "P6_3/mmc", "property": "dilute substitutional solute", "of": {"solute": "Ba"}, "method": {"name": "r²SCAN supercell, relaxed in a fixed cell and corrected for its strain", "program": "dft", "known_error": "In pure non-magnetic metals, plain r²SCAN missed 22 measured heats of solution by 0.13 eV on average and up to 0.5, 32 changes of volume by 0.6 Å³ and up to 3.8, with transition metals' the worst, and 18 bindings with a vacancy by 0.07 eV and up to 0.2, and all three heats at saturation were 0.3 to 0.7 eV too high; no compound was checked."}, "notes": ["One atom of Ba took the place of one of Al or Zr or C in a supercell of 108 atoms that repeats every 10.0 Å, and the atoms were relaxed in the fixed cell. Each of four unlike sites was calculated.", "An element's sites are numbered in the order in which the structure lists them."], "caution": "Some of these results are doubtful; see the notes after them.", "values": {"heat_of_solution_from_its_element_eV": null, "heat_of_solution_at_saturation_eV": null, "change_of_volume_Å3_per_solute_atom": null}, "structure": {"cell": {"a": 3.335, "c": 19.938}, "sites": [["Zr", "2a", 0, 0, 0], ["Zr", "4f", "1/3", "2/3", 0.1304], ["Al", "2b", 0, 0, 0.25], ["C", "4f", "1/3", "2/3", 0.5709]], "relaxed_in": "r²SCAN", "starting_structure": "a calculated one from the Open Quantum Materials Database"}, "ground_state": {"method": "r²SCAN", "program": "dft", "energy_above_hull_meV_per_atom": 18, "magnetic_order": "none"}, "notes_on_the_results": {"notes": ["With the Ba on Zr2, a check fails. Of the 81 atoms over 5.2 Å away, it moves 3 by more than the 0.5 Å that is allowed. The largest such move is Al's 0.51 Å, so the supercell may be too small for it, or the crystal unstable. So the numbers below are only as calculated, and none counts as a value.", "Its heat of solution on Al is 1.55 eV, counted from bcc Ba (space group Im-3m). That is for the growth of the host that favours the solute most, with a chemical potential, counted from the element at 0 K, of −0.73 eV for Al, in equilibrium with solid Zr₆Al₇ (structure by analogy) and solid ZrAl₂ from the Materials Project. The heat would be 2.15 eV on Zr2, 4.82 eV on C and 8.04 eV on Zr1, in the growth that favours each. None of the compounds of Ba that were calculated would form first in that growth, so the heat at saturation is the same. The higher the heat at saturation, the less dissolves.", "With the Ba on Al, relaxing moves the nearest atoms: 6 Zr by 0.09 Å outwards; 6 Al by 0.24 Å outwards. The Ba stays on the site, and as nearest neighbours has 6 Zr at 3.16 Å and 6 Al at 3.57 Å. By the cell's stress and the host's bulk modulus, each atom of Ba would swell the crystal by 9.0 Å³, or 56% of a mean atom's volume. For the fixed cell's strain, 0.02 eV has been taken off its energy there. This state has no moments, and no run started with one on the solute.", "On Zr1 the Ba would change the volume by +18.4 Å³, and has 6 C at 2.62 Å.", "With the Ba on C, a check fails. Of the 79 atoms over 5.2 Å away, it moves 2 by more than the 0.5 Å that is allowed. The largest such move is Al's 1.42 Å, so the supercell may be too small for it, or the crystal unstable. That bears only on a much dearer site's figure.", "No site between the atoms was calculated. Each cell was relaxed again after the Ba had been pushed 0.3 Å off its place, so that no symmetry could hold it. That lowered the cell's energy by 3.75 eV for the lone Ba on C, and the results above are for that form. A lower form may still have been missed. Zero-point motion and the entropy of vibrations are left out."]}, "run_times": {"this_property": ["Choice of a supercell: 2 s on 16 vCPUs (AMD EPYC).", "r²SCAN single point (12 atoms, 972 k-points): 17 s on 4 vCPUs (AMD EPYC).", "r²SCAN single point, 2 runs (12 atoms, 972 k-points): 11 to 12 s each on 4 vCPUs (AMD EPYC).", "r²SCAN single point, 9 runs (108 atoms): from 57 s to 3.9 min (both of those: 18 k-points, spin-polarised) on 16 vCPUs (AMD EPYC), summing to 19 min.", "r²SCAN single point (108 atoms, 108 k-points, spin-polarised): 7.5 min on 32 vCPUs (AMD EPYC).", "r²SCAN relaxation in a fixed cell, 14 runs (108 atoms, 18 k-points): from 43 s (6 steps) to 7.4 min (spin-polarised, 5 steps) on 16 vCPUs (AMD EPYC), summing to 37 min.", "Together these used 19 vCPU-hours.", "Its runs, timed or not, include those on the perfect crystal, but not any shared ones behind its elements' energies and its competing phases."]}}